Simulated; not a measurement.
{"formula": "Sc3IrZn2", "space_group": "Cmmm", "property": "electric field gradients and quadrupole couplings", "method": {"name": "r²SCAN", "program": "dft", "known_error": "These runs use's own PAW data, which differ from the ground state's."}, "notes": ["The gradients are for atoms at rest. Vzz is the tensor's principal value of largest size. A coupling is the size of eQVzz/h, for the isotope's tabulated quadrupole moment Q (Stone, IAEA, INDC(NDS)-0833, 2021). A site's number counts its element's sites in the structure's order.", "Spin–orbit coupling is left out, which can move the gradients at and beside Ir. In our tests it moved some heavy elements' by next to nothing, and Bi's in Bi₂Se₃ by over half."], "caution": "Some of these results are doubtful; see the notes after them.", "structure": {"cell": {"a": 4.664, "b": 13.935, "c": 3.275}, "sites": [["Sc", "2a", 0, 0, 0], ["Sc", "4i", 0, 0.3404, 0], ["Ir", "2c", 0.5, 0, 0.5], ["Zn", "4j", 0, 0.1707, 0.5]], "relaxed_in": "r²SCAN", "starting_structure": "a calculated one from the Alexandria database"}, "values": {"sites": {"Sc1": {"Vzz_1e21_V_per_m2": 3.26, "asymmetry": 0.78, "isotope": "45Sc", "quadrupole_coupling_size_MHz": 17.3, "highest_NQR_line_MHz": 3.47}, "Sc2": {"Vzz_1e21_V_per_m2": 1.52, "asymmetry": 0.88, "isotope": "45Sc", "quadrupole_coupling_size_MHz": 8.07, "highest_NQR_line_MHz": 1.59}, "Ir": {"Vzz_1e21_V_per_m2": 7.16, "asymmetry": 0.77, "Vzz_axis": "along c", "isotope": "191Ir", "quadrupole_coupling_size_MHz": 141, "highest_NQR_line_MHz": 77.4}, "Zn": {"Vzz_1e21_V_per_m2": -0.84, "asymmetry": 0.25, "isotope": "67Zn", "quadrupole_coupling_size_MHz": 2.49, "highest_NQR_line_MHz": 0.738}}}, "ground_state": {"method": "r²SCAN", "program": "dft", "energy_above_hull_meV_per_atom": 4, "magnetic_order": "none"}, "notes_on_the_results": {"notes": ["By Löwdin's projections in the DFT code, Ir's d orbitals hold 8.14 electrons, and dxy + dx²−y² − (dxz + dyz)/2 − dz² is +0.06, with z along the axis of Vzz. These counts move charge from anions to cations, so they compare only between sites with like neighbours, and to about 0.03 electron. A positive imbalance makes Vzz more positive, but uneven p orbitals, which aren't counted, often outweigh it.", "The gradient at Ir is less sure than the known error says.", "At Sc1, Sc2 and Zn, a coarser mesh of k-points may change the gradient by up to a quarter, or by 0.04 × 10²¹ V/m² where it is small.", "Where the asymmetry is near 1, Vzz's sign and axis say little."]}, "run_times": {"this_property": ["r²SCAN single point with electric field gradients (6 atoms, 3,900 k-points): 63 s on 4 vCPUs (Intel Xeon).", "r²SCAN single point with electric field gradients on a coarser k-mesh as a check (6 atoms, 1,800 k-points): 24 s on 4 vCPUs (Intel Xeon).", "r²SCAN single point (6 atoms, 864 k-points): 24 s on 4 vCPUs (AMD EPYC).", "Together these used 7.4 vCPU-minutes."]}}